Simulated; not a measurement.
{"formula": "Cs2Mg(SeO4)2·6H2O", "space_group": "P2_1/c", "property": "band gap", "method": {"name": "HSE06, without phonons or spin–orbit coupling, but for the values that name the coupling", "program": "dft"}, "notes": ["HSE06's band edges were sought on its k-mesh, at points where the ground state's bands lie at or near their edges, and where its own levels pointed to a narrower gap. So a place that symmetry doesn't fix is usually taken from those bands, and is only rough.", "Coordinates of k are in the reciprocal axes of the conventional cell."], "values": {"band_gap_eV": 6.19, "gap_type": "indirect, but nearly direct", "valence_top_at": "near k = (0.32, 0.06, −0.4)", "conduction_bottom_at": "Γ", "least_direct_gap_eV": 6.2, "least_direct_gap_at": "Γ", "band_gap_with_spin_orbit_eV": 6.19}, "structure": {"cell": {"a": 6.476, "b": 12.998, "c": 9.48, "beta": 106.08}, "sites": [["Cs", "4e", 0.3479, 0.1486, 0.6334], ["Mg", "2a", 0, 0, 0], ["H", "4e", 0.011, 0.6799, 0.6489], ["H", "4e", 0.0741, 0.5939, 0.768], ["H", "4e", 0.0909, 0.1276, 0.2327], ["H", "4e", 0.3134, 0.0943, 0.2055], ["H", "4e", 0.3138, 0.6352, 0.5219], ["H", "4e", 0.3331, 0.5582, 0.4017], ["Se", "4e", 0.2595, 0.6447, 0.1012], ["O", "4e", 0.0067, 0.1062, 0.8347], ["O", "4e", 0.0403, 0.6859, 0.1411], ["O", "4e", 0.16, 0.1061, 0.1579], ["O", "4e", 0.1972, 0.5726, 0.9531], ["O", "4e", 0.2852, 0.5632, 0.4909], ["O", "4e", 0.4047, 0.7439, 0.0779], ["O", "4e", 0.4068, 0.5751, 0.2385]], "relaxed_in": "r²SCAN", "starting_structure": "a calculated one from the Materials Project"}, "ground_state": {"method": "r²SCAN", "program": "dft", "energy_above_hull_meV_per_atom": 0, "band_gap_eV": 4.91, "magnetic_order": "none"}, "notes_on_the_results": {"notes": ["Spin–orbit coupling doesn't change the gap in r²SCAN on this structure, and so is taken not to change HSE06's."], "on_the_method": {"known_error": "In our tests on 19 crystals other than halides to which it gave over 6 eV, HSE06 missed the measured gap, mostly an edge of absorption, by 0.65 eV on average, and was usually too narrow."}}, "run_times": {"this_property": ["HSE06 single point with band energies (62 atoms, 6 k-points, bands at 7 k-points): 47 s on 16 vCPUs (AMD EPYC).", "r²SCAN+SOC single point with band energies (62 atoms, 12 k-points, with a search for the band edges over many further k-points): 41 s on 16 vCPUs (AMD EPYC).", "Together these used 23 vCPU-minutes.", "Of these, the runs added for a study of the band edges with spin–orbit coupling (methods run: r²SCAN+SOC) used 11 vCPU-minutes.", "A calculation may also rest on runs that weren't added for it."]}}